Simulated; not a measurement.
{"reaction": "Nb(NtBu)(OiPr)3 → Nb(NtBu)H(OiPr)2 + Me2CO", "what": "β-Hydride elimination from OiPr in (tert-butylimido)triisopropoxoniobium, in the gas", "ligands": {"NtBu": "tert-butylimido", "OiPr": "isopropoxo"}, "about": "Each species is calculated as one uncharged molecule in vacuum, in its lowest form found, whatever its form in a real solid, liquid or vapour. Molecules are chosen to fill series, and some have never been made.", "series": ["β-Hydride elimination from OiPr in M(NtBu)(OiPr)3, in the gas", "β-Hydride elimination from X in Nb(NtBu)X3, in the gas"], "method": {"program": "The DFT code, in Gaussian basis sets, with all electrons and scalar relativity (X2C).", "structures": "Shapes, conformers and spins were searched with the learned potential OrbMol-v2. The lowest few of each spin were then relaxed in PBE0-D3(BJ), which also gave the harmonic vibrations. That used x2c-TZVPPall on C and H, and the energies' basis on other atoms.", "energies": "Single points on those structures, each with a search for lower electronic states, in x2c-TZVPPall (quadruple zeta from K on) with added diffuse functions, and with no counterpoise correction. Open shells are unrestricted, and so is a singlet where that lowers it. Each species has the spin that is lowest in ωB97M-V, which is the main method. ωB97M(2) is a double hybrid.", "thermal_terms": "An ideal gas at 1 bar, of rigid rotors with PBE0-D3(BJ)'s unscaled harmonic vibrations. The entropy of modes under about 100 cm⁻¹ is damped by Grimme's formula. Only one conformer counts, so entropies and free energies of floppy molecules are rough. All the methods share these terms, and the spin–orbit shift.", "charges_and_bond_orders": "Intrinsic charges and spin populations come from the DFT code's own form of intrinsic atomic orbitals, and bond orders are Wiberg–Mayer indices in similar orbitals.", "spin_orbit_coupling": "Its shift is that of self-consistent two-component PBE0, in a triple-zeta basis with spin–orbit core potentials on heavy atoms. A light degenerate radical has its first-order lowering instead, and a free F, Cl or Br atom has its hydride's shift plus that lowering (an atom's from the DFT code's built-in PBE atom)."}, "check_against_measurements": "This kind of step is unchecked, as the check had no such case. On 16 measured enthalpies of reductive elimination (of H2, CH4, SiH4 or a halogen, mostly from groups 13 and 14), ωB97M-V is off by a mean of 11 kJ/mol (3.7%), and passes the marks that were set beforehand.", "check_of_the_search": "Of 139 random reactions that were searched again, with 2.5 times the effort and other random starts, 0 of 263 species and 2 of 32 saddles came out over 4 kJ/mol lower. The largest fall in a barrier was 41 kJ/mol (13%). The reaction enthalpies moved by a mean of 0.1 kJ/mol (0.04%). That leaves out 1 whose repeat hadn't ended.", "products_less_reactants": {"enthalpy_at_298_K_kJ_per_mol": {"ωB97M-V": 193.1, "PBE0-D3(BJ)": 199.9, "r²SCAN-D4": 199.2, "ωB97M(2)": 196.2}, "agreement": "The 4 values agree on its sign. They span 7 kJ/mol, or 4% of ωB97M-V's.", "its_parts_kJ_per_mol": {"ωB97M-V electronic energy": 212.2, "spin–orbit shift": -0.1, "PBE0-D3(BJ) zero-point energy": -21.1, "heating to 298 K": 2.1}, "PBE0-D3(BJ)_entropy_at_298_K_J_per_mol_K": 207, "ωB97M-V_Gibbs_energy_at_1_bar_kJ_per_mol": {"298 K": 131, "500 K": 88, "700 K": 45}, "D3(BJ)_dispersion's_part_of_PBE0's_value_kJ_per_mol": 22.5}, "barrier": {"path": "One step, in the reactant's spin, in which a hydrogen moves from the ligand's β carbon to the centre, through a four-membered ring. No other mechanism was searched, and one may be faster.", "search": "It's the lowest found in 48 tries with the learned potential OrbMol-v2, refined in PBE0-D3(BJ). Only the potential's own saddle, which lies close by, was followed downhill to both sides. ", "check_against_measurements": "This reaction counts as unchecked, as the check had too few cases like it. A check on 9 measured activation energies (of β-hydride elimination from alkyls of B, Al and Ga, and of the decay of SiH4, Si2H6 and GeH4) missed its marks, as only 5 gave a saddle in PBE0. With ωB97M-V added for such saddles, 9 of the same cases give one, and ωB97M-V is off by a mean of 10 kJ/mol (6.3%), and most on Si2H6, whose saddle lies under its products. Its changes between like molecules are 83% off, and too few are clear for a verdict.", "notes": ["In enthalpy the saddle lies below the separate products, so parting those takes more than this barrier."], "from_the_separate_reactants_to_the_saddle_without_tunnelling": {"enthalpy_at_298_K_kJ_per_mol": {"ωB97M-V": 180.1, "PBE0-D3(BJ)": 190.4, "r²SCAN-D4": 185.2, "ωB97M(2)": 184.1}, "agreement": "The 4 values agree on its sign. They span 10 kJ/mol, or 6% of ωB97M-V's.", "its_parts_kJ_per_mol": {"ωB97M-V electronic energy": 197.4, "spin–orbit shift": 0.0, "PBE0-D3(BJ) zero-point energy": -18.4, "heating to 298 K": 1.2}, "PBE0-D3(BJ)_entropy_at_298_K_J_per_mol_K": 19, "ωB97M-V_Gibbs_energy_at_1_bar_kJ_per_mol": {"298 K": 175, "500 K": 172, "700 K": 169}, "D3(BJ)_dispersion's_part_of_PBE0's_value_kJ_per_mol": 0.8}, "saddle_in_PBE0-D3(BJ)": {"imaginary_wavenumber_cm⁻¹": 87, "breaking": [{"bond": "C–H", "length_Å": 2.247, "order": 0.06}, {"bond": "Nb–O", "length_Å": 2.356, "order": 0.22}], "forming": [{"bond": "Nb–H", "length_Å": 1.844, "order": 0.66}], "moving_hydrogen's_intrinsic_charge_e": -0.36, "centre's_intrinsic_charge_e": 1.4, "atoms_Å": "Nb 0.000 0.000 0.000; C 0.378 2.795 2.849; C -0.121 2.851 1.405; C -1.578 3.313 1.384; C 0.736 3.823 0.595; N -0.025 1.542 0.828; H 0.306 3.778 3.320; H -0.216 2.087 3.428; H 1.418 2.470 2.883; H -1.962 3.318 0.363; H -1.666 4.322 1.794; H -2.200 2.645 1.981; H 1.775 3.490 0.570; H 0.376 3.880 -0.433; H 0.704 4.825 1.030; C -2.290 -0.623 2.771; C -2.670 -0.994 1.352; C -3.767 -0.109 0.793; O -1.551 -0.937 0.505; H -1.492 -1.272 3.133; H -1.932 0.408 2.805; H -3.149 -0.718 3.438; H -3.017 -2.035 1.340; H -4.009 -0.403 -0.229; H -4.672 -0.183 1.400; H -3.438 0.932 0.782; C 0.922 1.745 -3.225; C -0.377 1.002 -2.976; C -1.537 1.954 -2.742; O -0.246 0.121 -1.895; H 0.834 2.389 -4.104; H 1.171 2.365 -2.361; H 1.741 1.043 -3.383; H -0.604 0.388 -3.858; H -1.329 2.584 -1.874; H -2.454 1.396 -2.549; H -1.696 2.599 -3.608; C 3.419 0.502 1.279; C 2.954 -0.343 0.138; C 3.543 -1.711 0.017; O 2.232 0.111 -0.747; H 3.239 -0.013 2.223; H 2.905 1.458 1.275; H 4.499 0.652 1.184; H 1.049 -1.037 1.106; H 3.497 -2.234 0.972; H 3.030 -2.280 -0.754; H 4.599 -1.607 -0.252"}}, "rates": {"method": "Transition-state theory for this one path, with no tunnelling or recrossing. It's capped where the step or its reverse would outrun the collisions of hard spheres 5 Å across. It's the forward rate alone, in the high-pressure limit, so a small molecule at a reactor's pressure can be far slower, and a surface far faster. The rates aren't checked against measurements, and an error of 10 kJ/mol changes one 8-fold at 300 °C. The methods share their entropies, whose error can be tenfold too, and isn't in the spread.", "200 °C": {"log10_of_the_rate_per_s": {"ωB97M-V": -6.0, "PBE0-D3(BJ)": -7.1, "r²SCAN-D4": -6.5, "ωB97M(2)": -6.4}, "spread_across_methods_in_powers_of_ten": 1.1, "in_ωB97M-V": {"set_by": "the saddle", "ΔH_kJ_per_mol": 180, "log10_of_the_prefactor_of_exp(−ΔH/RT)_per_s": 13.9}}, "300 °C": {"log10_of_the_rate_per_s": {"ωB97M-V": -2.5, "PBE0-D3(BJ)": -3.4, "r²SCAN-D4": -2.9, "ωB97M(2)": -2.8}, "spread_across_methods_in_powers_of_ten": 0.9, "in_ωB97M-V": {"set_by": "the saddle", "ΔH_kJ_per_mol": 181, "log10_of_the_prefactor_of_exp(−ΔH/RT)_per_s": 14.0}}, "400 °C": {"log10_of_the_rate_per_s": {"ωB97M-V": 0.0, "PBE0-D3(BJ)": -0.8, "r²SCAN-D4": -0.4, "ωB97M(2)": -0.3}, "spread_across_methods_in_powers_of_ten": 0.8, "in_ωB97M-V": {"set_by": "the saddle", "ΔH_kJ_per_mol": 181, "log10_of_the_prefactor_of_exp(−ΔH/RT)_per_s": 14.0}}}, "species": [{"species": "Nb(NtBu)(OiPr)3", "name": "(tert-butylimido)triisopropoxoniobium", "formula": "C13H30NNbO3", "spin": "singlet", "starts_relaxed": {"by the learned potential": 80, "by DFT, until clearly higher": 2}, "in_PBE0-D3(BJ)": {"bonds_to_the_centre": [{"ligand": "NtBu", "count": 1, "distances_Å": {"Nb–N": 1.758}, "bond_order": 1.99, "relaxed_force_constant_N_per_m": 700, "ligand's_intrinsic_charge_e": -0.44}, {"ligand": "OiPr", "count": 3, "distances_Å": {"Nb–O": 1.897}, "bond_order": 0.91, "relaxed_force_constant_N_per_m": 359, "ligand's_intrinsic_charge_e": -0.37}], "angles_degrees": {"N–Nb–O": [110], "O–Nb–O": [109]}, "centre's_charge_e": {"intrinsic": 1.56, "Bader": 2.61}, "dipole_moment_D": 1.57, "highest_filled_level_eV": -6.95, "orbital_gap_eV": 6.71, "zero_point_energy_kJ_per_mol": 1106.8, "entropy_at_298_K_J_per_mol_K": 686, "strongest_harmonic_infrared_bands_[cm⁻¹,km/mol]": [[578, 220], [1023, 442], [1169, 744], [1324, 205], [3132, 355]], "atoms_Å": "Nb 0.000 0.000 0.000; C 0.190 3.948 0.371; C -0.641 2.916 1.132; C -0.289 2.971 2.618; C -2.127 3.216 0.946; N -0.353 1.605 0.624; H 0.012 4.952 0.764; H 1.254 3.725 0.462; H -0.071 3.944 -0.689; H -0.846 2.213 3.171; H -0.531 3.951 3.035; H 0.776 2.789 2.767; H -2.403 3.143 -0.107; H -2.735 2.506 1.509; H -2.364 4.224 1.297; C -2.607 -0.737 2.492; C -2.678 -1.249 1.067; C -3.694 -0.493 0.232; O -1.411 -1.183 0.458; H -1.867 -1.301 3.064; H -2.314 0.315 2.496; H -3.574 -0.831 2.989; H -2.956 -2.310 1.087; H -3.715 -0.885 -0.786; H -4.694 -0.583 0.659; H -3.429 0.566 0.189; C 1.398 1.854 -2.928; C 0.179 0.955 -2.989; C -1.116 1.740 -3.045; O 0.172 0.078 -1.888; H 1.449 2.501 -3.806; H 1.355 2.484 -2.036; H 2.310 1.257 -2.884; H 0.249 0.325 -3.884; H -1.213 2.363 -2.153; H -1.971 1.064 -3.086; H -1.142 2.386 -3.925; C 2.063 -0.340 3.090; C 2.631 -0.323 1.685; C 3.279 1.002 1.338; O 1.621 -0.633 0.755; H 2.846 -0.159 3.830; H 1.603 -1.306 3.303; H 1.302 0.436 3.195; H 3.384 -1.117 1.599; H 4.097 1.227 2.025; H 3.675 0.980 0.322; H 2.540 1.804 1.402"}}, {"species": "Nb(NtBu)H(OiPr)2", "name": "(tert-butylimido)hydridodiisopropoxoniobium", "formula": "C10H24NNbO2", "spin": "singlet", "starts_relaxed": {"by the learned potential": 48, "by DFT, until clearly higher": 2}, "in_PBE0-D3(BJ)": {"bonds_to_the_centre": [{"ligand": "NtBu", "count": 1, "distances_Å": {"Nb–N": 1.748}, "bond_order": 2.06, "relaxed_force_constant_N_per_m": 712, "ligand's_intrinsic_charge_e": -0.38}, {"ligand": "H", "count": 1, "distances_Å": {"Nb–H": 1.787}, "bond_order": 0.82, "relaxed_force_constant_N_per_m": 178, "ligand's_intrinsic_charge_e": -0.3}, {"ligand": "OiPr", "count": 2, "distances_Å": {"Nb–O": 1.885}, "bond_order": 0.96, "relaxed_force_constant_N_per_m": 378, "ligand's_intrinsic_charge_e": -0.35}], "angles_degrees": {"H–Nb–N": [100], "H–Nb–O": [109], "N–Nb–O": [111, 112], "O–Nb–O": [115]}, "centre's_charge_e": {"intrinsic": 1.36, "Bader": 2.41}, "dipole_moment_D": 2.51, "highest_filled_level_eV": -7.07, "orbital_gap_eV": 6.34, "zero_point_energy_kJ_per_mol": 866.1, "entropy_at_298_K_J_per_mol_K": 597, "strongest_harmonic_infrared_bands_[cm⁻¹,km/mol]": [[1025, 296], [1166, 425], [1325, 230], [1773, 268], [3134, 256]], "atoms_Å": "Nb 0.000 0.000 0.000; C 0.231 -1.811 3.481; C 0.922 -2.147 2.160; C 2.438 -2.087 2.339; C 0.510 -3.542 1.694; N 0.522 -1.196 1.163; H 0.490 -0.801 3.802; H 0.536 -2.511 4.262; H -0.853 -1.870 3.371; H 2.769 -2.828 3.071; H 2.744 -1.100 2.689; H 2.938 -2.287 1.391; H 0.986 -3.776 0.741; H 0.803 -4.295 2.429; H -0.571 -3.593 1.555; H 0.313 -0.895 -1.515; C 1.928 2.243 2.181; C 2.192 2.145 0.692; C 3.466 1.386 0.379; O 1.096 1.533 0.048; H 1.003 2.790 2.372; H 1.833 1.242 2.609; H 2.746 2.760 2.686; H 2.266 3.157 0.276; H 4.330 1.881 0.826; H 3.403 0.371 0.776; H 3.619 1.326 -0.699; C -2.891 0.723 2.263; C -3.016 0.091 0.891; C -3.277 -1.399 0.962; O -1.848 0.347 0.143; H -2.068 0.261 2.813; H -2.693 1.792 2.176; H -3.809 0.587 2.837; H -3.839 0.573 0.351; H -2.457 -1.897 1.484; H -4.206 -1.604 1.499; H -3.354 -1.824 -0.040"}}, {"species": "Me2CO", "name": "acetone", "formula": "C3H6O", "smiles": "CC(C)=O", "spin": "singlet"}], "run_times": ["search over shapes, conformers and spins, with the learned potential OrbMol-v2, 3 runs (10 to 48 atoms): 17 to 701 s each on 4 vCPUs (Intel Xeon).", "PBE0-D3(BJ) relaxations and vibrations, in the DFT code (48 atoms): 983 s on 32 vCPUs (Intel Xeon).", "single points in four functionals, with PBE0's charges and bond orders, in the DFT code, 2 runs (48 atoms): 315 to 333 s each on 32 vCPUs (AMD EPYC, Intel Xeon).", "PBE0-D3(BJ) relaxations and vibrations, in the DFT code (38 atoms): 539 s on 16 vCPUs (AMD EPYC).", "single points in four functionals, with PBE0's charges and bond orders, in the DFT code (38 atoms): 431 s on 16 vCPUs (AMD EPYC).", "PBE0-D3(BJ) relaxations and vibrations, in the DFT code (10 atoms): 15 s on 4 vCPUs (AMD EPYC).", "single points in four functionals, with PBE0's charges and bond orders, in the DFT code (10 atoms): 29 s on 4 vCPUs (AMD EPYC).", "PBE0 single points without and with spin–orbit coupling, in the DFT code, 3 runs (38 to 48 atoms): 47 to 78 s each on 16 vCPUs (AMD EPYC).", "PBE0 single points without and with spin–orbit coupling, in the DFT code (10 atoms): 5 s on 4 vCPUs (AMD EPYC).", "search for the saddle point, with the learned potential OrbMol-v2 (48 atoms): 2,165 s on 4 vCPUs (Intel Xeon).", "PBE0-D3(BJ) saddle search and vibrations, in the DFT code (48 atoms): 438 s on 32 vCPUs (Intel Xeon)."]}